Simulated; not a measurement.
{"formula": "K2Ge3Te5", "space_group": "C2/m", "property": "band gap", "method": {"name": "HSE06, without phonons or spin–orbit coupling, but for the values that name the coupling", "program": "dft", "known_error": "In our tests on 27 semiconductors to which it gave under 1 eV, HSE06 missed the measured gap by 0.2 eV on average."}, "notes": ["HSE06's band edges were sought on its k-mesh, at points where the ground state's bands lie at or near their edges, and where its own levels pointed to a narrower gap. So a place that symmetry doesn't fix is usually taken from those bands, and is only rough.", "The change that spin–orbit coupling makes to the gap is from HSE06 made self-consistent with it.", "Coordinates of k are in the reciprocal axes of the conventional cell."], "values": {"band_gap_eV": 0.28, "gap_type": "indirect", "valence_top_at": "near k = (0.24, 0.1, −0.45)", "conduction_bottom_at": "near k = (0.17, 0, −0.29)", "least_direct_gap_eV": 0.39, "least_direct_gap_at": "near k = (0.17, 0, −0.35)", "band_gap_with_spin_orbit_eV": 0.28, "least_direct_gap_with_spin_orbit_eV": 0.35}, "structure": {"cell": {"a": 16.181, "b": 4.276, "c": 11.23, "beta": 121.2}, "sites": [["K", "4i", 0.1748, 0, 0.748], ["Ge", "2a", 0, 0, 0], ["Ge", "4i", 0.4415, 0, 0.688], ["Te", "2d", 0, 0.5, 0.5], ["Te", "4i", 0.1598, 0, 0.2975], ["Te", "4i", 0.4, 0, 0.0616]], "relaxed_in": "r²SCAN+rVV10", "starting_structure": "a calculated one from the Alexandria database"}, "ground_state": {"method": "r²SCAN+rVV10", "program": "dft", "energy_above_hull_meV_per_atom": 45, "band_gap_eV": 0.12, "band_gap_with_spin_orbit_eV": 0.12, "magnetic_order": "none"}, "notes_on_the_results": {"notes": ["At their nearest, the two edges' k-points lie 0.18 Å⁻¹ apart.", "The coupling changes the ground state's gap by at most a third, and on average narrows its direct gaps by under a third of the least one, so the bands are taken not to be inverted by it."]}, "run_times": {"this_property": ["HSE06 single point with band energies, 9 runs (10 atoms): from 11 s (16 k-points, bands at 11 k-points) to 67 s (54 k-points, bands at 10 k-points) on 16 vCPUs, summing to 5.3 min.", "HSE06+SOC single point with band energies, 3 runs (10 atoms, 30 k-points): from 3.4 min (bands at 4 k-points) to 4.1 min (bands at 11 k-points) on 32 vCPUs (Intel Xeon), summing to 11 min.", "Together these used 7.5 vCPU-hours."]}}